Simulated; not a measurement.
{"material": "amorphous SiO₂/largely crystalline HfO₂ with an oxide layer of 75% B and 25% Sn", "family": "dipole layers between amorphous silica and largely crystalline hafnia", "design": {"dopant": "Sn", "codopant": "B", "share": 75}, "added_cations_1e14_per_cm2": {"B": 5.44, "Sn": 1.81}, "method": "Learned potentials made this structure. NEP89 quenched the two films, and PET-MAD relaxed them, and then, with every mass set to 25 u, melted the middle of the stack at 5000 K, held it at 3200 K for 4.5 ps, cooled it to 1400 K in 9 ps and then to 100 K, and relaxed it. r²SCAN at 500 eV (PAW, Γ point, dipole correction) then relaxed it for up to 12 steps, towards 0.12 eV/Å. Atoms tagged 0 stayed where the potentials put them, and those tagged 2 moved as one body. The undoped stacks' and crystalline oxides' values were calculated beforehand in the DFT code, with the same PAW files. A threshold shift is the vacuum step of a blank, which is the same stack with a layer of HfO₂, less this stack's.", "check_against_measurements": "This method missed its check: for six elements, differences between mean shifts were 0.32 V off, where 0.25 was allowed and predicting no change gives 0.44. That supports a large change's direction, and not its size. The other quantities are unchecked. No measured shift was compared for B. No measured shift was compared for Sn.", "limits": "There is no silicon channel, gate metal or fixed charge, and the layer was put at the interface by hand. The potentials have no explicit long-range electrostatics. PET-MAD's energies favour large dipoles more than r²SCAN's do, so it probably exaggerates differences between layers. The slab's free faces can set its gap. The melt's height is fixed by an assumed volume for each oxide, which the added thickness mostly repeats.", "note": "This is one small glass. Its step scatters from glass to glass by 0.6 to 1.2 V, depending on the layer, so only the mean of many is a prediction. A state's shares are as the DFT code divides it among the atoms, and another division would give other shares.", "zero_of_the_shifts": "The blank only adds HfO₂ to HfO₂, which should shift nothing, yet its vacuum step lies 0.26 ± 0.05 V from that of the stack with no layer, for an unknown cause. So the zero of these shifts is unsure by about that much, and those from the blank were mostly more negative than the measured ones. This layer's mean shift is negative from the blank and positive from the stack with no layer, so the calculation doesn't show which way it moves a threshold.", "threshold_shift_of_all_cells_V": {"mean": -0.013, "standard_error": 0.08, "cells": 111, "mean_from_the_stack_with_no_layer": 0.24}, "r2SCAN": {"vacuum_step_hafnia_less_silica_eV": -3.995, "slab_gap_eV": 0.782, "highest_filled_state_shares": {"O": 0.94, "Si": 0.05, "Hf": 0.0, "B": 0.0, "Sn": 0.0}, "lowest_empty_state_shares": {"O": 0.55, "Si": 0.01, "Hf": 0.06, "B": 0.04, "Sn": 0.34}, "threshold_shift_V": 2.765, "largest_force_left_eV_per_angstrom": 0.054, "dopants": {"B": {"effective_coordination_number": 3.29, "oxygen_bond_angstrom": 1.414, "share_of_its_oxygens_on_Si": 0.1, "share_of_its_oxygens_on_Hf": 0.75}, "Sn": {"effective_coordination_number": 4.51, "oxygen_bond_angstrom": 2.006, "share_of_its_oxygens_on_Si": 0.2, "share_of_its_oxygens_on_Hf": 0.5}}, "Si_O_Si_bridges": 46, "oxygens_on_one_Si": 4, "O_O_bonds": 0}, "structure_from_the_learned_potentials": {"cell_angstrom": [10.5, 10.5, 29.0], "elements": "O Si O O Si Si O O O O O Si O Si O Si O O Si O O O O Si Si O Si O Si O Si O O O Si Si O O Si O O O Si O Si O Si Si Si O O O Si Si O O O Si O O O O O O O Si O O O O O O O O O Hf Hf O O O O O O O O Hf O O O O O O O Hf O O O O O O Hf Hf O O O O Hf O Hf Hf O O O Hf Hf O O O O Hf O O O Hf O Hf O O O Hf Hf Hf O Hf O Hf O Hf Hf Hf Hf O O Hf B O O O O B Sn O O O O O O O B O B O B B Sn", "tags": "100000110010011000101101101111001010101110010001001100001110001000001010212211122222122112221212211112211111122111121221112122222222221111221111111111111111111111111", "positions_angstrom": [[8.403, 9.394, 9.68], [5.124, 1.172, 6.278], [5.323, 3.706, 8.616], [8.865, 1.651, 5.98], [7.66, 2.62, 6.499], [10.136, 1.412, 6.951], [8.04, 0.977, 12.252], [4.123, 0.602, 10.295], [8.237, 4.099, 6.247], [4.528, 6.225, 8.622], [1.992, 8.865, 13.233], [8.641, 9.618, 8.107], [7.549, 8.554, 5.256], [3.957, 1.82, 12.876], [3.594, 2.93, 11.779], [0.167, 6.698, 8.642], [8.772, 8.165, 7.405], [3.753, 8.69, 9.083], [3.137, 10.169, 9.52], [9.89, 0.076, 7.829], [9.886, 3.988, 10.214], [5.471, 1.286, 12.74], [0.75, 8.021, 7.845], [9.532, 6.967, 11.602], [1.707, 10.25, 12.171], [2.434, 0.303, 8.141], [7.27, 8.655, 10.59], [8.092, 7.665, 11.584], [2.437, 3.597, 10.925], [3.222, 4.582, 9.965], [5.025, 7.752, 8.666], [9.002, 6.321, 5.437], [6.453, 1.827, 10.308], [10.246, 2.674, 7.979], [9.567, 1.328, 11.927], [6.013, 2.256, 8.812], [0.191, 0.262, 12.483], [3.163, 4.462, 7.218], [10.493, 2.632, 9.564], [1.374, 4.411, 11.875], [6.411, 9.752, 11.37], [3.552, 1.296, 5.897], [1.809, 5.321, 6.916], [2.802, 0.682, 12.85], [9.44, 5.14, 6.465], [1.423, 5.681, 8.469], [2.34, 0.419, 6.532], [10.262, 4.18, 11.789], [8.935, 7.883, 5.797], [7.305, 10.165, 7.383], [1.905, 9.806, 10.644], [9.884, 2.81, 12.574], [4.047, 4.688, 8.61], [1.264, 8.144, 6.296], [5.156, 1.198, 7.915], [0.493, 4.634, 6.196], [6.261, 7.786, 9.705], [6.524, 0.852, 11.602], [9.76, 1.398, 10.312], [9.471, 5.82, 7.943], [0.996, 1.225, 6.126], [10.416, 8.448, 5.393], [9.447, 5.487, 12.253], [2.024, 6.709, 6.05], [6.22, 2.295, 5.787], [6.49, 9.203, 6.335], [7.465, 2.416, 8.104], [5.609, 8.139, 7.19], [10.254, 7.012, 10.157], [2.268, 9.375, 6.009], [1.559, 2.558, 10.018], [5.518, 10.246, 5.6], [4.39, 5.06, 23.694], [3.95, 4.996, 15.785], [6.874, 10.308, 21.927], [8.349, 3.309, 23.313], [7.874, 6.18, 16.396], [2.897, 8.536, 19.798], [7.241, 3.718, 18.784], [1.624, 3.306, 21.928], [4.392, 8.558, 23.691], [6.871, 3.31, 21.931], [9.596, 3.317, 21.726], [4.392, 1.558, 23.691], [1.96, 3.637, 18.719], [5.759, 5.06, 22.221], [4.349, 10.311, 21.734], [5.684, 10.327, 18.19], [4.677, 3.189, 18.068], [1.624, 6.805, 21.93], [1.95, 1.554, 23.741], [9.644, 1.561, 23.68], [5.342, 1.595, 20.073], [0.511, 5.056, 22.213], [10.229, 7.197, 17.845], [7.204, 8.56, 23.742], [1.949, 5.053, 23.743], [0.126, 1.65, 20.054], [9.26, 4.754, 17.409], [2.828, 1.367, 19.753], [9.405, 10.317, 19.654], [0.514, 8.555, 22.21], [4.346, 6.811, 21.735], [2.069, 6.273, 18.548], [8.186, 8.69, 19.38], [0.76, 4.281, 16.197], [1.408, 1.605, 18.334], [2.84, 10.087, 17.838], [6.429, 8.384, 18.198], [0.514, 1.555, 22.21], [7.205, 1.558, 23.741], [5.432, 8.527, 20.126], [8.207, 1.39, 19.181], [6.379, 1.9, 18.251], [3.736, 3.201, 19.781], [1.95, 8.557, 23.741], [7.358, 6.292, 18.505], [6.873, 6.808, 21.931], [1.627, 10.306, 21.925], [0.574, 6.274, 16.126], [5.696, 5.202, 20.005], [1.774, 7.993, 16.454], [9.642, 5.061, 23.687], [9.198, 3.339, 19.531], [9.644, 8.557, 23.682], [8.35, 6.807, 23.314], [4.344, 3.314, 21.736], [9.597, 6.81, 21.726], [7.202, 5.058, 23.744], [3.095, 3.305, 23.32], [8.35, 10.307, 23.311], [5.761, 1.558, 22.22], [9.6, 10.309, 21.726], [3.096, 10.305, 23.317], [0.148, 8.478, 20.088], [3.978, 6.769, 19.636], [4.677, 7.112, 14.866], [9.24, 6.849, 19.596], [3.096, 6.805, 23.32], [5.762, 8.559, 22.219], [4.198, 10.221, 19.626], [10.216, 2.688, 17.704], [0.364, 5.062, 19.917], [1.419, 8.441, 18.41], [1.117, 7.754, 13.317], [4.801, 7.286, 17.923], [9.419, 6.437, 15.211], [0.305, 10.287, 18.194], [1.562, 6.863, 14.258], [4.943, 5.853, 15.418], [4.408, 3.048, 16.02], [6.262, 5.477, 15.534], [7.383, 8.048, 16.531], [2.917, 5.046, 20.26], [2.871, 1.588, 16.709], [6.134, 2.11, 16.323], [0.018, 7.804, 12.586], [3.816, 2.592, 14.27], [7.02, 5.061, 19.386], [8.25, 5.103, 20.24], [3.145, 0.221, 16.626], [3.59, 10.084, 15.525], [10.256, 3.89, 17.003], [1.754, 5.039, 19.317], [3.107, 8.226, 15.013]]}, "structure_after_r2SCAN": {"cell_angstrom": [10.5, 10.5, 29.0], "elements": "O Si O O Si Si O O O O O Si O Si O Si O O Si O O O O Si Si O Si O Si O Si O O O Si Si O O Si O O O Si O Si O Si Si Si O O O Si Si O O O Si O O O O O O O Si O O O O O O O O O Hf Hf O O O O O O O O Hf O O O O O O O Hf O O O O O O Hf Hf O O O O Hf O Hf Hf O O O Hf Hf O O O O Hf O O O Hf O Hf O O O Hf Hf Hf O Hf O Hf O Hf Hf Hf Hf O O Hf B O O O O B Sn O O O O O O O B O B O B B Sn", "tags": "100000110010011000101101101111001010101110010001001100001110001000001010212211122222122112221212211112211111122111121221112122222222221111221111111111111111111111111", "positions_angstrom": [[8.391, 9.414, 9.689], [5.124, 1.172, 6.278], [5.323, 3.706, 8.616], [8.865, 1.651, 5.98], [7.66, 2.62, 6.499], [10.136, 1.412, 6.951], [7.975, 1.042, 12.301], [4.075, 0.619, 10.342], [8.237, 4.099, 6.247], [4.528, 6.225, 8.622], [1.856, 8.981, 13.253], [8.641, 9.618, 8.107], [7.549, 8.554, 5.256], [3.903, 1.857, 12.894], [3.536, 3.002, 11.851], [0.167, 6.698, 8.642], [8.772, 8.165, 7.405], [3.753, 8.69, 9.083], [3.144, 10.181, 9.519], [9.89, 0.076, 7.829], [9.865, 4.047, 10.203], [5.416, 1.319, 12.772], [0.75, 8.021, 7.845], [9.474, 7.006, 11.57], [1.649, 10.348, 12.107], [2.434, 0.303, 8.141], [7.242, 8.692, 10.581], [8.022, 7.664, 11.574], [2.4, 3.628, 10.934], [3.209, 4.567, 9.958], [5.025, 7.752, 8.666], [9.002, 6.321, 5.437], [6.426, 1.852, 10.326], [10.246, 2.674, 7.979], [9.486, 1.406, 11.917], [6.013, 2.256, 8.812], [0.145, 0.366, 12.454], [3.163, 4.462, 7.218], [10.445, 2.669, 9.565], [1.348, 4.476, 11.874], [6.401, 9.78, 11.399], [3.552, 1.296, 5.897], [1.809, 5.321, 6.916], [2.744, 0.72, 12.869], [9.44, 5.14, 6.465], [1.423, 5.681, 8.469], [2.34, 0.419, 6.532], [10.239, 4.241, 11.773], [8.935, 7.883, 5.797], [7.305, 10.165, 7.383], [1.861, 9.814, 10.627], [9.826, 2.883, 12.564], [4.047, 4.688, 8.61], [1.264, 8.144, 6.296], [5.156, 1.198, 7.915], [0.493, 4.634, 6.196], [6.245, 7.809, 9.712], [6.464, 0.884, 11.616], [9.649, 1.471, 10.308], [9.471, 5.82, 7.943], [0.996, 1.225, 6.126], [10.416, 8.448, 5.393], [9.445, 5.549, 12.279], [2.024, 6.709, 6.05], [6.22, 2.295, 5.787], [6.49, 9.203, 6.335], [7.465, 2.416, 8.104], [5.609, 8.139, 7.19], [10.232, 7.022, 10.155], [2.268, 9.375, 6.009], [1.494, 2.563, 10.09], [5.518, 10.246, 5.6], [3.987, 5.486, 23.809], [3.54, 5.214, 15.775], [6.471, 10.735, 22.041], [7.946, 3.736, 23.428], [7.447, 6.55, 16.521], [2.499, 8.962, 19.92], [6.832, 4.116, 18.952], [1.221, 3.732, 22.042], [3.989, 8.984, 23.805], [6.468, 3.736, 22.045], [9.193, 3.744, 21.841], [3.989, 1.985, 23.806], [1.597, 4.059, 18.834], [5.356, 5.486, 22.336], [3.946, 10.737, 21.848], [5.289, 10.739, 18.315], [4.295, 3.528, 18.13], [1.221, 7.232, 22.044], [1.547, 1.98, 23.856], [9.241, 1.987, 23.794], [4.958, 2.017, 20.198], [0.108, 5.483, 22.327], [9.855, 7.619, 17.94], [6.801, 8.986, 23.856], [1.546, 5.48, 23.857], [-0.252, 2.062, 20.18], [8.832, 5.139, 17.631], [2.452, 1.801, 19.858], [9.046, 10.735, 19.76], [0.111, 8.981, 22.325], [3.942, 7.238, 21.85], [1.697, 6.694, 18.674], [7.811, 9.114, 19.462], [0.333, 4.713, 16.363], [1.048, 2.031, 18.432], [2.477, 10.485, 17.959], [6.043, 8.798, 18.304], [0.111, 1.982, 22.324], [6.802, 1.984, 23.855], [5.04, 8.949, 20.246], [7.837, 1.792, 19.29], [6.022, 2.282, 18.366], [3.388, 3.633, 19.861], [1.547, 8.983, 23.856], [6.958, 6.7, 18.634], [6.47, 7.235, 22.046], [1.224, 10.733, 22.039], [0.19, 6.692, 16.18], [5.305, 5.61, 20.131], [1.409, 8.413, 16.542], [9.24, 5.488, 23.801], [8.799, 3.763, 19.642], [9.241, 8.984, 23.796], [7.947, 7.234, 23.429], [3.941, 3.741, 21.85], [9.194, 7.236, 21.84], [6.799, 5.485, 23.859], [2.692, 3.731, 23.434], [7.947, 10.734, 23.426], [5.358, 1.985, 22.334], [9.197, 10.736, 21.84], [2.693, 10.731, 23.432], [-0.237, 8.896, 20.199], [3.574, 7.199, 19.755], [4.298, 7.407, 15.061], [8.862, 7.265, 19.682], [2.693, 7.231, 23.434], [5.359, 8.986, 22.334], [3.801, 10.64, 19.736], [9.84, 3.102, 17.855], [-0.002, 5.484, 20.042], [1.041, 8.862, 18.492], [0.93, 7.913, 13.339], [4.413, 7.693, 18.053], [8.999, 6.789, 15.345], [-0.055, 10.717, 18.314], [1.25, 7.107, 14.407], [4.533, 6.123, 15.534], [4.105, 3.317, 16.037], [5.848, 5.752, 15.735], [6.967, 8.415, 16.643], [2.54, 5.458, 20.391], [2.494, 1.958, 16.788], [5.862, 2.48, 16.451], [-0.103, 7.933, 12.54], [3.73, 2.573, 14.335], [6.633, 5.474, 19.519], [7.864, 5.533, 20.37], [2.773, 0.587, 16.725], [3.239, 10.415, 15.661], [9.852, 4.319, 17.182], [1.384, 5.458, 19.442], [2.776, 8.579, 15.099]]}, "run_times": ["melt and quench of 2 cells with the learned potential PET-MAD, 64 runs (165 atoms): 3,891 to 7,274 s each on 4 vCPUs (AMD EPYC).", "r²SCAN relaxation, 127 runs (165 atoms): 132 to 909 s each on 16 vCPUs (AMD EPYC, Intel Xeon).", "HSE06 single point, 4 runs (165 atoms): 714 to 772 s each on 16 vCPUs (Intel Xeon)."]}